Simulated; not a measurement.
{"formula": "Sc2InAl", "space_group": "Pmmm", "property": "relaxed structure and formation energy", "method": {"name": "r²SCAN", "program": "dft", "known_error": "On alloys and other crystals with few anions or none in our tests, it missed measured formation enthalpies by 0.05 eV per atom and volumes by 1.5% on average. Its competing phases and elements may have used any of our builds. Put on one zero, their energies agreed within 0.13 meV per atom in nine of ten, but about one magnetic run in fifty ended in another state."}, "notes": ["A learned potential took the relaxation's first steps, and DFT finished it. No distortion of lower symmetry was looked for, except any that an order of spins or orbitals brings, so the crystal may be unstable against one.", "The hull is built from a list of measured and predicted phases of these elements, in the same method. Most of those were relaxed by a learned potential and then loosely by DFT, which in a few left the potential's cell as it was.", "In our tests the cohesive energies of 22 transition metals missed by 0.4 eV per atom on average, and a compound carries its elements' errors in proportion.", "The states at the Fermi level are averaged over about 0.1 eV.", "The formation energy is relative to hcp Sc (ferromagnetic in r²SCAN, unlike the real metal; the moments lower that metal by about 40 meV per Sc atom), tetragonal In and fcc Al.", "r²SCAN can give a metal moments that are too large, or that the real one lacks, and can choose the wrong order."], "values": {"formation_energy_eV_per_atom": -0.503, "energy_above_hull_meV_per_atom": 14, "cohesive_energy_eV_per_atom": 4.01, "band_gap_eV": 0.0, "states_at_fermi_level_per_eV_per_atom": 0.51, "unenhanced_sommerfeld_coefficient_mJ_per_K2_per_mol_of_atoms": 1.19, "density_g_per_cm3": 4.63, "volume_Å3_per_atom": 20.79, "magnetic_order": "antiferromagnetic", "kind_of_order_is_decided_in_this_method": true, "net_moment_μB_per_formula_unit": 0.0, "dimensions_of_bonding": 3, "is_polar": false, "nearest_neighbours_Å": {"Sc–Sc": 3.0, "Sc–Al": 3.04, "Sc–In": 3.1}, "neighbours": {"Sc": "4 Sc (1 at 3.00, 2 at 3.14 and 1 at 3.21 Å), 4 Al at 3.04 Å and 4 In at 3.10 Å [cuboctahedron]", "In": "8 Sc at 3.10 Å, 2 Al at 3.10 Å and 2 In at 3.14 Å [cuboctahedron]", "Al": "8 Sc at 3.04 Å, 2 In at 3.10 Å and 2 Al at 3.14 Å [cuboctahedron]"}, "lowest_mixture_of_other_formulas": [{"formula": "ScAl2", "space_group": "Fd-3m", "share_of_atoms": 0.375, "formation_energy_eV_per_atom": -0.53, "structure_is_from": "the Materials Project"}, {"formula": "Sc2In", "space_group": "P6_3/mmc", "share_of_atoms": 0.375, "formation_energy_eV_per_atom": -0.477, "structure_is_from": "the Materials Project"}, {"formula": "ScIn", "space_group": "P4/mmm", "share_of_atoms": 0.25, "formation_energy_eV_per_atom": -0.556, "structure_is_from": "the Materials Project"}], "energy_above_that_mixture_meV_per_atom": 14}, "structure": {"cell": {"a": 3.136, "b": 4.27, "c": 6.209}, "sites": [["Sc", "2q", 0, 0, 0.2583], ["In", "1f", 0.5, 0.5, 0], ["Al", "1h", 0.5, 0.5, 0.5]], "relaxed_in": "r²SCAN", "before_relaxation": {"source": "a calculated one from the Alexandria database", "space_group": "Pmmm", "cell": {"a": 3.119, "b": 4.258, "c": 6.306}, "sites": [["Sc", "2q", 0, 0, 0.2596], ["In", "1f", 0.5, 0.5, 0], ["Al", "1h", 0.5, 0.5, 0.5]]}}, "notes_on_the_results": {"notes": ["Another structure of this formula, one from Alexandria in space group P4/mmm, lies 5 meV per atom below the crystal. That structure has a formation energy of −0.508 eV per atom and 20.8 Å³ per atom, and is listed with 4 atoms in its primitive cell. On its own mesh of k-points, that structure's gap is zero in r²SCAN."]}, "run_times": {"relaxation_and_ground_state": ["The learned potential PET-MAD, first guess at the structure, which DFT may not use (4 atoms): 9 s on 4 vCPUs (Intel Xeon).", "r²SCAN single point, 19 runs: from 6 s (4 atoms, 384 k-points, spin-polarised, light settings) to 18 s (4 atoms, 360 k-points, spin-polarised, light settings) on 4 vCPUs, summing to 3.0 min.", "r²SCAN single point, 2 runs (8 atoms, spin-polarised): 12 s (528 k-points) and 17 s (1,280 k-points) on 16 vCPUs (Intel Xeon).", "r²SCAN relaxation, 6 runs (spin-polarised): from 6 s (4 atoms, 480 k-points, 5 steps) to 30 s (8 atoms, 1,280 k-points, 4 steps) on 16 vCPUs, summing to 89 s.", "r²SCAN single point with band energies (8 atoms, 1,280 k-points, bands at 244 k-points, spin-polarised): 18 s on 16 vCPUs (Intel Xeon).", "Together these used 49 vCPU-minutes."]}}